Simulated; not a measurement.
{"formula": "LiNiPO4", "space_group": "Cmcm", "property": "orbital make-up of the electronic states", "method": {"name": "r²SCAN+U (U = 2.4 eV on Ni), with Löwdin's projections of the states", "program": "our DFT code", "known_error": "In our tests on eleven compounds of Cr to Ni, VASP's U, which acts on other orbitals than our DFT code's, gave the d states 1 to 9 points more of the valence edge, in one made the lowest empty state another band's, and moved the d states' centre up by up to 0.4 eV and the anion's p down by up to 0.6 in the five where those were compared, while another choice of orbitals often changes a share by 10 to 60% of itself."}, "notes": ["Our DFT code projects the states on free atoms' orbitals, made orthogonal by Löwdin's method, and our own script averages over energy, so counts and shares are approximate.", "A shell's centre is the mean energy of the middle 80% of its filled states, over all its element's atoms, and its marks are the means around their 10% and 90% points. Its count includes its share of the bonds, so a formally empty shell has one too.", "What a shell has below the lowest energy that is counted, as in the 2s bands of N, O and F, is left out, so its count can be short.", "Energies are from the valence-band top, and states are counted down to −12 eV. A shell may have gaps between its marks, so its centre is a mean and needn't be a level. Weight in a distant band can pull a mark far out, and the centre too.", "The U lowers the filled states of the shell that it acts on and raises the empty ones, so these figures depend on its size.", "The shares of the highest filled and the lowest empty state are means over any states that are degenerate with them. Those within 0.3 eV can differ, since a flatter band nearby can outweigh that state.", "The rest of the states lies in shells that aren't named, such as most elements' outer s, or in no orbital, as between the atoms. Most metals' empty p shells aren't projected on, so their neighbours' counts and shares take in part of that weight.", "The remaining notes are on the crystal's structure and ground state.", "The measured crystal that matches it was made under high pressure, and may be only metastable at normal pressure.", "In our tests on oxides of divalent Mn or Ni, the gap in r²SCAN with a U was mostly too narrow, by up to 1.8 eV.", "r²SCAN+U can choose the wrong magnetic order, or give one to a crystal that really has none."], "values": {"filled_shells": {"Ni 3d": {"electrons_per_atom": 8.2, "centre_eV": -2.67, "lower_mark_eV": -5.4, "upper_mark_eV": -1.1}, "P 3p": {"electrons_per_atom": 1.1, "centre_eV": -5.7, "lower_mark_eV": -6.8, "upper_mark_eV": -2.9}, "O 2p": {"electrons_per_atom": 5.1, "centre_eV": -3.45, "lower_mark_eV": -6.9, "upper_mark_eV": -0.9}}, "shares_within_0.3_eV_of_the_valence_band_top_percent": {"O 2p": 83, "Ni 3d": 16, "the rest": 1}, "shares_within_0.3_eV_of_the_conduction_band_bottom_percent": {"Ni 3d": 87, "O 2p": 7, "P 3p": 1, "the rest": 5}, "shares_of_the_highest_filled_state_percent": {"O 2p": 84, "Ni 3d": 15, "the rest": 1}, "shares_of_the_lowest_empty_state_percent": {"Ni 3d": 88, "O 2p": 5, "P 3p": 2, "the rest": 5}}, "structure": {"cell": {"a": 5.376, "b": 8.143, "c": 6.11}, "sites": [["Li", "4c", 0, 0.3295, 0.25], ["Ni", "4a", 0, 0, 0], ["P", "4c", 0, 0.6491, 0.25], ["O", "8f", 0, 0.2462, 0.5443], ["O", "8g", 0.2308, 0.531, 0.25]], "relaxed_in": "r²SCAN+U (U = 2.4 eV on Ni)", "starting_structure": "a measured one from the Crystallography Open Database"}, "ground_state": {"method": "r²SCAN+U", "program": "our DFT code", "energy_above_hull_meV_per_atom": 0, "magnetic_order": "antiferromagnetic"}, "run_times": {"this_property": ["Our DFT code, r²SCAN+U single point with density of states (28 atoms, 60 k-points, 693-point k-mesh for the density of states, spin-polarised): 59 s on 16 vCPUs (AMD EPYC)."]}}